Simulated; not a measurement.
{"formula": "Ti8CN7", "space_group": "Fm-3m", "property": "dilute substitutional solute", "of": {"solute": "Cu"}, "method": {"name": "r²SCAN supercell, relaxed in a fixed cell and corrected for its strain", "program": "dft", "known_error": "In pure non-magnetic metals, plain r²SCAN missed 22 measured heats of solution by 0.13 eV on average and up to 0.5, 32 changes of volume by 0.6 Å³ and up to 3.8, with transition metals' the worst, and 18 bindings with a vacancy by 0.07 eV and up to 0.2, and all three heats at saturation were 0.3 to 0.7 eV too high; no compound was checked."}, "notes": ["One atom of Cu took the place of one of Ti or N or C in a supercell of 96 atoms that repeats every 10.4 Å, and the atoms were relaxed in the fixed cell. Each of five unlike sites was calculated.", "No site between the atoms was calculated. Each relaxation kept its starting symmetry, so a lower form with less would have been missed. Zero-point motion and the entropy of vibrations are left out.", "An element's sites are numbered in the order in which the structure lists them."], "structure": {"cell": {"a": 8.488}, "sites": [["Ti", "8c", 0.25, 0.25, 0.25], ["Ti", "24e", 0.2475, 0, 0], ["C", "4a", 0, 0, 0], ["N", "4b", 0.5, 0.5, 0.5], ["N", "24d", 0, 0.25, 0.25]], "relaxed_in": "r²SCAN", "starting_structure": "an ordered model of a disordered alloy, made by putting other elements into a structure from the Materials Project or the Crystallography Open Database and relaxing it with the learned potential PET-OMat"}, "values": {"replaces": "Ti", "site": ["Ti", "8c", 0.25, 0.25, 0.25], "heat_of_solution_from_its_element_eV": 2.35, "chemical_potential_of_the_replaced_atom_for_that_heat_from_its_element_eV": -2.24, "heat_of_solution_at_saturation_eV": 2.35, "change_of_volume_Å3_per_solute_atom": 0.5}, "ground_state": {"method": "r²SCAN", "program": "dft", "energy_above_hull_meV_per_atom": 1, "magnetic_order": "none"}, "notes_on_the_results": {"notes": ["Its heat of solution on Ti1 is 2.35 eV, counted from fcc Cu (space group Fm-3m). That is for the growth of the host that favours the solute most, with a chemical potential, counted from the element at 0 K, of −2.24 eV for Ti, in equilibrium with elemental C and solid TiN from the Materials Project. It would be 2.52 eV on Ti2, 3.15 eV on N1, 3.41 eV on C and 3.48 eV on N2, in the growth that favours each. So those differences aren't site preferences. In a growth in which the host is poorest in Ti, the Cu prefers the site of Ti1 to that of N1 by 2.07 eV. In a growth in which the host is poorest in N, the Cu prefers the site of N1 to that of C by 0.26 eV. In a growth in which the host is poorest in C, the Cu prefers the site of N1 to that of C by 0.26 eV. None of the compounds of Cu that were calculated would form first in that growth, so the heat at saturation is the same. The higher that is, the less dissolves.", "Relaxing moves the nearest atoms: 6 N by 0.07 Å outwards on average. By the cell's stress and the host's bulk modulus, each atom of Cu would swell the crystal by 0.5 Å³, or 5% of a mean atom's volume. The Cu has next to no moment."]}, "run_times": {"this_property": ["Choice of a supercell: 4 s on 16 vCPUs (Intel Xeon).", "r²SCAN single point, 3 runs (16 atoms, 1,080 k-points): 45 to 64 s each on 4 vCPUs (AMD EPYC), summing to 2.8 min.", "r²SCAN single point, 10 runs (96 atoms): from 69 s (3×3×3 k-mesh, spin-polarised) to 6.3 min (180 k-points) on 16 vCPUs (AMD EPYC), summing to 28 min.", "r²SCAN relaxation in a fixed cell, 10 runs (96 atoms, 3×3×3 k-mesh): from 42 s (5 steps) to 2.3 min (6 steps) on 16 vCPUs (AMD EPYC), summing to 14 min.", "Together these used 11 vCPU-hours.", "Its runs, timed or not, include those on the perfect crystal, but not any shared ones behind its elements' energies and its competing phases."]}}